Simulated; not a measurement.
{"formula": "Na3ThBr7", "space_group": "Cm", "property": "effective masses", "method": {"name": "r²SCAN+rVV10 without spin–orbit coupling or phonons, as the bare bands' conductivity masses, averaged over each edge's carriers at 300 K", "program": "The DFT code and BoltzTraP2 26.3.1"}, "notes": ["A carrier's mass is the harmonic mean over directions.", "The distance to the next band is the least at one k-point, among the states within 0.1 eV of the edge.", "A density-of-states mass gives the effective density of states at 300 K, and can lie under the conductivity mass where a band isn't parabolic.", "Values are capped at 50 mₑ. A heavier mass is only rough, and the interpolation's noise can make it far too light.", "In reality an actinide's 5f bands are much changed by spin–orbit coupling and by correlation, which are left out, so the figures for any edge that is made of them are only a rough guide.", "Coordinates of k are in the reciprocal axes of the conventional cell.", "The remaining notes are on the crystal's structure and ground state.", "The gap of a halide in r²SCAN+rVV10 is typically 25 to 35% too narrow, by our tests.", "With spin–orbit coupling a gap in r²SCAN+rVV10 is usually too narrow, so it needn't be nearer the real one than the gap without."], "caution": "Some of these results are doubtful; see the notes after them.", "structure": {"cell": {"a": 12.18, "b": 8.691, "c": 7.85, "beta": 118.16}, "sites": [["Na", "2a", 0, 0, 0], ["Na", "4b", 0.0196, 0.2814, 0.4563], ["Th", "2a", 0.6192, 0, 0.0397], ["Br", "2a", 0.4168, 0, 0.1426], ["Br", "2a", 0.7043, 0, 0.7455], ["Br", "2a", 0.8989, 0, 0.2672], ["Br", "4b", 0.1828, 0.2274, 0.2807], ["Br", "4b", 0.4576, 0.2274, 0.765]], "relaxed_in": "r²SCAN+rVV10", "starting_structure": "a calculated one from the Alexandria database"}, "values": {"electron_mass_mₑ": "over 50", "electron_masses_by_direction_mₑ": {"along b": 43, "at 6° from c": "over 50", "at 6° from the normal to the bc plane": "over 50"}, "electron_density_of_states_mass_mₑ": 22, "effective_density_of_conduction_states_at_300_K_per_cm3": 2.5e+21, "conduction_bottom_at": "zone-boundary point k = (1, 0, 0)", "distance_to_the_next_conduction_band_eV": 0.05, "hole_mass_mₑ": 2.3, "hole_masses_by_direction_mₑ": {"at 25° from [101]": 1.0, "at 2° from [10−1]": 5.5, "along b": 5.8}, "hole_density_of_states_mass_mₑ": 3.6, "effective_density_of_valence_states_at_300_K_per_cm3": 1.7e+20, "valence_top_at": "zone-boundary point k = (0, 0, 0.5)", "distance_to_the_next_valence_band_eV": 0.06}, "ground_state": {"method": "r²SCAN+rVV10", "program": "dft", "energy_above_hull_meV_per_atom": 57, "magnetic_order": "none"}, "notes_on_the_results": {"notes": ["Electrons, whose edge lies at the zone-boundary point k = (1, 0, 0): 43.2 mₑ along b, 52 at 6° from c and 250 at 6° from the normal to the bc plane, with a harmonic mean of 65. Their density-of-states mass, with all bands and valleys, is 21.7 mₑ. At the edge's own wavevector, the next band lies 0.10 eV higher. Among the states within 0.1 eV of the edge, that vertical distance falls to about 0.05 eV.", "HSE06 puts the conduction bottom at Γ, so the electrons' masses may differ from these.", "HSE06 puts the valence top at Γ, so the holes' masses may differ from these.", "With spin–orbit coupling the valence top is at Γ, so the holes' masses may differ from these."], "on_the_method": {"known_error": "We have no test on bands as narrow as its electrons', whose masses depend strongly on the functional, and whose real carriers often hop as small polarons."}}, "run_times": {"this_property": ["r²SCAN+rVV10 single point with band energies, 5 runs (11 atoms, 3×3×3 k-mesh): from 13 s (bands at 46 k-points) to 40 s (bands at 320 k-points) on 16 vCPUs (Intel Xeon), summing to 2.2 min.", "r²SCAN+rVV10 single point with band energies (11 atoms, 3×3×3 k-mesh, bands at 1 k-point): 15 s on 4 vCPUs (Intel Xeon).", "BoltzTraP2, band interpolation and Boltzmann transport (11 atoms, 14 bands, 565 irreducible k-points): 6 s on 4 vCPUs (AMD EPYC).", "Together these used 37 vCPU-minutes."]}}